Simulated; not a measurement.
{"formula": "Cs2RbInBi2", "space_group": "Ibam", "property": "Bader charges", "method": {"name": "r²SCAN+rVV10, with Bader's analysis of the density", "program": "our DFT code", "known_error": "In our tests on over 100 crystals, our DFT code's and VASP's mean charges of an element differed by 0.01 e in the median, and by about 0.3 e at most, in perchlorates, where our DFT code's match a calculation with all the electrons."}, "notes": ["A Bader charge is not an oxidation state: in a salt it's usually smaller, and in an alloy it also counts how the atoms share the space.", "Our own script averages the atoms' charges, and gives any maximum of the density on a bond between two like atoms of a non-metal or metalloid to those atoms.", "The values leave out spin–orbit coupling.", "The remaining notes are on the crystal's structure and ground state.", "The ground state's two gaps alone don't show whether spin–orbit coupling has inverted the bands.", "Without spin–orbit coupling, the gap in r²SCAN+rVV10 of a compound of Pb, Bi or Po can be far wider than the real one, as it is in PbTe and Bi₂Te₃.", "With spin–orbit coupling a gap in r²SCAN+rVV10 is usually too narrow, unless the bands are inverted, so it needn't be nearer the real one than the gap without."], "values": {"mean_charges_e": {"Cs": 0.69, "Rb": 0.68, "In": 0.29, "Bi": -1.17}, "mean_basin_volumes_Å3": {"Cs": 45.9, "Rb": 30.8, "In": 27.9, "Bi": 60.4}}, "structure": {"cell": {"a": 8.485, "b": 16.808, "c": 7.76}, "sites": [["Cs", "8j", 0.2374, 0.3309, 0], ["Rb", "4a", 0, 0, 0.25], ["In", "4b", 0.5, 0, 0.25], ["Bi", "8j", 0.1895, 0.5978, 0]], "relaxed_in": "r²SCAN+rVV10", "starting_structure": "a calculated one from the Alexandria database"}, "ground_state": {"method": "r²SCAN+rVV10", "program": "our DFT code", "energy_above_hull_meV_per_atom": 0, "magnetic_order": "none"}, "run_times": {"this_property": ["Our DFT code, r²SCAN+rVV10 single point with Bader charges (12 atoms, 75 k-points): 45 s on 4 vCPUs (AMD EPYC)."]}}